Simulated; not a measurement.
{"formula": "EuB2O4Cl", "space_group": "P-1", "property": "effective masses", "method": {"name": "r²SCAN without spin–orbit coupling or phonons, as the bare bands' conductivity masses, averaged over each edge's carriers at 300 K", "program": "The DFT code and BoltzTraP2 26.3.1"}, "notes": ["A carrier's mass is the harmonic mean over directions.", "The distance to the next band is the least at one k-point, among the states within 0.1 eV of the edge.", "A density-of-states mass is that of one band with both spins which would hold as many carriers.", "Spin–orbit coupling on its heavy atoms can change the masses markedly.", "The moments are held in their order, which a real crystal may have lost at 300 K. Another order, even of nearly the same energy, can halve or double a heavy mass.", "Values are capped at 50 mₑ. A heavier mass is only rough, and the interpolation's noise can make it far too light.", "Coordinates of k are in the reciprocal axes of the conventional cell.", "The remaining notes are on the crystal's structure and ground state.", "r²SCAN puts Eu's filled 4f levels too high, which narrows the gap of a compound of divalent Eu or closes it, and its volume can be 5% too small. It also binds trivalent Eu too weakly, by about 0.6 eV for each Eu atom beyond its usual error, in our test against measurement.", "Beside the open 4f shell of trivalent Ce, Eu or Yb, the gap in r²SCAN usually opens at the 4f levels, and was 4 to 8 times too narrow in our tests on five oxides.", "r²SCAN can choose the wrong magnetic order, or give one to a crystal that really has none."], "caution": "Some of these results are doubtful; see the notes after them.", "values": {"electron_mass_mₑ": 35, "electron_masses_by_direction_mₑ": {"at 14° from [01−1]": 28, "at 20° from [110]": 38, "at 18° from the normal to the bc plane": 44}, "electron_density_of_states_mass_mₑ": 13, "effective_density_of_conduction_states_at_300_K_per_cm3": 1.2e+21, "conduction_bottom_at": "Γ", "distance_to_the_next_conduction_band_of_its_spin_eV": 0.0, "distance_to_the_conduction_bottom_of_the_other_spin_eV": 4.07, "hole_mass_mₑ": 5.3, "hole_masses_by_direction_mₑ": {"at 7° from the normal to the ac plane": 2.0, "along a": 16, "normal to the ab plane": "over 50"}, "hole_density_of_states_mass_mₑ": 6.6, "effective_density_of_valence_states_at_300_K_per_cm3": 4.3e+20, "valence_top_at": "Γ", "distance_to_the_next_valence_band_of_its_spin_eV": 0.15, "distance_to_the_valence_top_of_the_other_spin_eV": 0.1}, "structure": {"cell": {"a": 4.211, "b": 6.448, "c": 8.086, "alpha": 82.48, "beta": 86.64, "gamma": 72.36}, "sites": [["Eu", "2i", 0.1688, 0.0436, 0.2142], ["B", "2i", 0.1862, 0.346, 0.8513], ["B", "2i", 0.4121, 0.4395, 0.1966], ["O", "2i", 0.0752, 0.464, 0.1789], ["O", "2i", 0.1676, 0.1511, 0.9229], ["O", "2i", 0.3916, 0.7651, 0.7904], ["O", "2i", 0.5034, 0.367, 0.8138], ["Cl", "2i", 0.1257, 0.2019, 0.5393]], "relaxed_in": "r²SCAN", "starting_structure": "a guess, made by putting other elements into another crystal's structure, and relaxing or resizing it with learned potentials"}, "ground_state": {"method": "r²SCAN", "program": "dft", "energy_above_hull_meV_per_atom": 33, "magnetic_order": "ferromagnetic"}, "notes_on_the_results": {"notes": ["Holes, whose edge lies at Γ: 2.03 mₑ at 7° from the normal to the ac plane, 16.5 along a and 87 normal to the ab plane, with a harmonic mean of 5.31. Their density-of-states mass, that of one band with both spins which would hold as many carriers as all their valleys do, is 6.65 mₑ. At the edge's own wavevector, the next band of its spin lies 0.33 eV lower. Among the states within 0.1 eV of the edge, that vertical distance falls to about 0.15 eV. The other spin's edge lies about 0.10 eV lower.", "HSE06 puts the conduction bottom near k = (0.11, 0.04, 0.16), so the electrons' masses may differ from these.", "HSE06 puts the valence top near k = (0.11, 0.04, 0.16), so the holes' masses may differ from these.", "The gap of these bands, 0.19 eV, is well under HSE06's, 1.73, so their edges may be other states than the real ones, or have other shapes.", "The remaining notes are on the crystal's structure and ground state.", "Its Eu has a moment of about 6 μB, which marks it as trivalent, or nearly so. The real trivalent ion has no moment in its ground state, since its orbital moment, which is left out here, cancels its spin. r²SCAN also puts its one empty majority-spin 4f level at or just above the Fermi level, which closes any real gap or makes it far too narrow."], "on_the_method": {"known_error": "We have no test on magnets or on bands as narrow as its electrons' and holes', whose masses depend strongly on the functional, and whose real carriers often hop as small polarons."}}, "run_times": {"this_property": ["r²SCAN single point with band energies, 5 runs (16 atoms, 504 k-points, spin-polarised): from 35 s (bands at 320 k-points) to 2.9 min (bands at 299 k-points) on 16 vCPUs, summing to 8.9 min.", "BoltzTraP2, band interpolation and Boltzmann transport (16 atoms, 9 bands, 418 irreducible k-points): 7 s on 4 vCPUs (AMD EPYC).", "Together these used 2.4 vCPU-hours."]}}